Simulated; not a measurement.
{"formula": "NaTlHgCl4", "space_group": "P2_1/m", "property": "orbital make-up of the electronic states", "method": {"name": "r²SCAN+rVV10, with Löwdin's projections of the states", "program": "our DFT code", "known_error": "In our tests on 61 crystals, our DFT code and VASP agreed within 0.05 eV on a centre and 1 point on a share nine times in ten, but another choice of orbitals often changes a share by 10 to 60% of itself, and typically moves a centre by 0.1 eV, or by 0.3 for an early metal's d and 0.7 for a metal's p."}, "notes": ["Our DFT code projects the states on free atoms' orbitals, made orthogonal by Löwdin's method, and our own script averages over energy, so counts and shares are approximate.", "A shell's centre is the mean energy of the middle 80% of its filled states, over all its element's atoms, and its marks are the means around their 10% and 90% points. Its count includes its share of the bonds, so a formally empty shell has one too.", "Energies are from the valence-band top, and states are counted down to −17 eV. A shell may have gaps between its marks, so its centre is a mean and needn't be a level. Weight in a distant band can pull a mark far out, and the centre too.", "The shares of the highest filled and the lowest empty state are means over any states that are degenerate with them. Those within 0.3 eV can differ, since a flatter band nearby can outweigh that state.", "These states are calculated without spin–orbit coupling, which would split Hg 5d and Tl 6p.", "The remaining notes are on the crystal's structure and ground state.", "Without spin–orbit coupling, the gap in r²SCAN+rVV10 of a halide of Tl or Pb is typically about 10% too narrow."], "caution": "Some of these results are doubtful; see the notes after them.", "structure": {"cell": {"a": 6.909, "b": 6.945, "c": 8.44, "beta": 106.64}, "sites": [["Na", "2e", 0.2103, 0.25, 0.0561], ["Tl", "2e", 0.2226, 0.25, 0.5456], ["Hg", "2e", 0.7549, 0.25, 0.1695], ["Cl", "2e", 0.5033, 0.25, 0.8941], ["Cl", "2e", 0.5609, 0.25, 0.376], ["Cl", "4f", -0.0222, 0.0107, 0.7794]], "relaxed_in": "r²SCAN+rVV10", "starting_structure": "a calculated one from the Alexandria database"}, "values": {"filled_shells": {"Tl 6s": {"electrons_per_atom": 2.0, "centre_eV": -2.91, "lower_mark_eV": -4.8, "upper_mark_eV": -0.4}, "Tl 6p": {"electrons_per_atom": 0.7, "centre_eV": null, "lower_mark_eV": null, "upper_mark_eV": -1.3}, "Hg 5d": {"electrons_per_atom": 10.0, "centre_eV": -5.54, "lower_mark_eV": -5.8, "upper_mark_eV": -3.3}, "Cl 3p": {"electrons_per_atom": 5.6, "centre_eV": -1.64, "lower_mark_eV": -4.0, "upper_mark_eV": -0.7}}, "shares_within_0.3_eV_of_the_valence_band_top_percent": {"Cl 3p": 70, "Tl 6s": 24, "Hg 5d": 4, "the rest": 2}, "shares_within_0.3_eV_of_the_conduction_band_bottom_percent": {"Cl 3p": 29, "Tl 6p": 15, "Tl 6s": 1, "the rest": 55}, "shares_of_the_highest_filled_state_percent": {"Cl 3p": 71, "Tl 6s": 24, "Hg 5d": 4, "the rest": 1}, "shares_of_the_lowest_empty_state_percent": {"Cl 3p": 28, "Tl 6p": 15, "the rest": 57}}, "ground_state": {"method": "r²SCAN+rVV10", "program": "our DFT code", "energy_above_hull_meV_per_atom": 80, "magnetic_order": "none"}, "notes_on_the_results": {"notes": ["Part of Tl 6p lies far down, among the s bands, which pull its lower mark down to −14.2 eV, and can pull its centre too, which comes out at −4.98 eV, so neither is given as a value.", "The rest of the states lies in shells that aren't named, such as most elements' outer s, or in no orbital, as between the atoms. At the conduction-band bottom it is so large that the named shells are a poor description. Most metals' empty p shells aren't projected on, so their neighbours' counts and shares take in part of that weight."]}, "run_times": {"this_property": ["Our DFT code, r²SCAN+rVV10 single point with density of states (14 atoms, 48 k-points, 504-point k-mesh for the density of states): 39 s on 16 vCPUs (Intel Xeon)."]}}